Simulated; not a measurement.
{"molecule": "RuOBr4", "what": "The cross section and rate for the ionisation of tetrabromooxoruthenium by electrons, with its polarisability, in the gas", "formula": "Br4ORu", "about": "Each species is calculated as one molecule in vacuum, in its lowest form found. Molecules are chosen to fill series, and some have never been made.", "series": ["The ions of MOBr4, in the gas", "The ions of Ru(O)X4, in the gas", "The ions of RuOBrₙ, in the gas"], "method": {"structure": "The lowest form found of the neutral, a singlet, from starts that the learned potential OrbMol-v2 proposed. It was relaxed in ωB97X-D3(BJ), in PySCF.", "cross_section": "The binary-encounter-Bethe (BEB) model of Kim and Rudd (Phys. Rev. A 50, 3954), a formula with no fitted constant, on the binding and kinetic energies of Hartree–Fock orbitals from PySCF 2.15.1. Those are in def2-TZVP. The level with the largest share (93%) of the orbital that ωB97X-D3(BJ)'s ion lacks is moved to ωB97M-V's vertical ionisation energy, as is any that lies above that, and the others keep Hartree–Fock's energies, which are often too deep. The rates depend strongly on those levels, so they're rougher than the peak. It's the total over all the ions that a collision gives, but leaves out excitation followed by autoionisation. Orbitals of like energies are listed together. Atoms beyond Ne have that basis uncontracted, and SBKJC core potentials, after Huo and Kim (Chem. Phys. Lett. 319, 576). Ionisation from those cores is left out.", "on_G₀W₀'s_levels": "The same sum, on ωB97X-D3(BJ)'s orbitals in that basis, with their binding energies from PySCF's G₀W₀ (density-fitted, by analytic continuation), and with no level moved. Each estimates a band of the photoelectron spectrum, without spin–orbit coupling, though beyond about 20 eV a real band often breaks up into satellites. Levels that DFT puts deeper than 40 eV only keep DFT's energies, and are marked so. A level's make-up is Löwdin's, in the free atoms' orbitals.", "dipole_and_polarisability": "ωB97M-V without its VV10 term, in PySCF, with all electrons in x2c-TZVPPall and diffuse functions. The polarisability is the electronic part alone, from the dipole in small static fields."}, "checks_against_measurements": ["On 1 measured peak cross section of a transition metal's compound, BEB on Hartree–Fock's levels is off by 0.30 Å² (2.0%), but that is too few to judge. BEB on G₀W₀'s levels is off by 9.7%.", "The rates, and the cross sections away from the peak, aren't checked.", "On 23 measured first photoelectron bands of transition metals' compounds (mostly closed shells), G₀W₀ is off by a mean of 0.25 eV (2.6%) and at most 0.7 eV, which passes the limit of 5% that was set beforehand. Their deeper levels aren't checked.", "On 16 measured polarisabilities (of hydrides, halides, three metallocenes and OsO4), ωB97M-V is off by a mean of 0.31 Å³ (3.6%), which passes the limit of 6% that was set beforehand, as do its trends. It had no case like this one, so this counts as unchecked."], "vertical_ionisation_energy_eV": {"ωB97M-V": 9.8, "PBE0-D3(BJ)": 9.34, "r²SCAN-D4": 9.07, "B2GP-PLYP-D3(BJ)": 9.41, "CCSD(T)": 9.56}, "Hartree–Fock_orbitals_[binding_eV,kinetic_eV,electrons]": [[10.5, 21.7, 2, "moved to the ionisation energy"], [11.2, 20.4, 2], [11.4, 24.8, 4], [12.1, 19.6, 4], [12.5, 32.0, 2], [13.2, 18.8, 2], [13.8, 26.5, 4], [14.5, 21.2, 2], [15.8, 41.6, 2], [17.8, 58.6, 2], [18.8, 56.8, 4], [19.6, 69.9, 2], [28.3, 14.9, 6], [29.1, 13.0, 2], [37.5, 85.9, 2], [66.6, 60.5, 6], [94.2, 37.7, 2], [564.5, 794.8, 2]], "BEB_cross_section_Å²": {"10 eV": 0.0328, "12 eV": 0.6, "15 eV": 3.29, "20 eV": 8.09, "30 eV": 14.3, "50 eV": 19.1, "70 eV": 19.8, "100 eV": 19.1, "200 eV": 14.9, "500 eV": 8.64, "1000 eV": 5.22}, "its_peak": {"eV": 70, "Å²": 19.8}, "BEB_rate_coefficient_for_Maxwellian_electrons_m³_per_s": {"kT = 2 eV": {"value": 4.8e-16, "with_the_methods'_highest_and_lowest_ionisation_energies": [4.8e-16, 5.8e-16]}, "kT = 3 eV": {"value": 4.2e-15, "with_the_methods'_highest_and_lowest_ionisation_energies": [4.2e-15, 4.7e-15]}, "kT = 5 eV": {"value": 2.8e-14, "with_the_methods'_highest_and_lowest_ionisation_energies": [2.8e-14, 3e-14]}, "kT = 10 eV": {"value": 1.4e-13, "with_the_methods'_highest_and_lowest_ionisation_energies": [1.4e-13, 1.5e-13]}}, "on_G₀W₀'s_levels": {"G₀W₀_levels_[binding_eV,kinetic_eV,electrons,make-up]": [[9.6, 21.9, 2, "100% Br 4p"], [10.4, 20.5, 2, "99% Br 4p"], [10.5, 42.1, 2, "67% Br 4p, 33% Ru 4d"], [10.6, 25.1, 4, "90% Br 4p"], [11.1, 20.3, 4, "97% Br 4p"], [12.1, 20.3, 2, "89% Br 4p"], [12.7, 28.3, 4, "76% Br 4p"], [13.4, 22.0, 2, "81% Br 4p"], [14.1, 43.9, 4, "61% Ru 4d, 36% Br 4p"], [16.2, 58.2, 4, "51% O 2p, 43% Ru 4d"], [16.7, 70.5, 2, "51% O 2p, 34% Ru 4d"], [24.1, 15.1, 6, "95% Br 4s"], [24.7, 13.2, 2, "83% Br 4s"], [30.6, 87.4, 2, "82% O 2s"], [57.9, 60.8, 4, "99% Ru 4p", "DFT's"], [59.6, 59.9, 2, "95% Ru 4p", "DFT's"], [82.0, 37.7, 2, "96% Ru 4s", "DFT's"], [527.4, 793.9, 2, "100% O 1s", "DFT's"]], "BEB_cross_section_Å²": {"10 eV": 0.0643, "12 eV": 1.43, "15 eV": 5.09, "20 eV": 10.8, "30 eV": 17.9, "50 eV": 22.9, "70 eV": 23.5, "100 eV": 22.3, "200 eV": 17.2, "500 eV": 9.88, "1000 eV": 5.94}, "its_peak": {"eV": 66, "Å²": 23.5}, "BEB_rate_coefficient_for_Maxwellian_electrons_m³_per_s": {"kT = 2 eV": 7.9e-16, "kT = 3 eV": 6.3e-15, "kT = 5 eV": 3.9e-14, "kT = 10 eV": 1.9e-13}, "agreement": "Its first level, at 9.63 eV, is 2% below ωB97M-V's vertical ionisation energy without its spin–orbit shift. Its peak is 18% above that on Hartree–Fock's levels, and its rate at kT = 3 eV is 50% above theirs."}, "in_ωB97M-V": {"dipole_moment_D": 0.55, "mean_polarisability_Å³": 20.1}, "atoms_in_ωB97X-D3(BJ)_Å": "Ru 0.000 0.000 0.000; O -1.232 0.019 -1.013; Br -0.570 -1.349 1.878; Br -0.236 1.802 1.539; Br 1.431 -1.820 -0.556; Br 1.761 1.329 -0.897", "run_times": ["ωB97X-D3(BJ) relaxations of a neutral species, with its vibrations, and its single points in four functionals and with spin–orbit coupling, and its ions at that structure, its Hartree–Fock orbitals and its dipole in small fields, in PySCF (6 atoms): 4,314 s on 8 vCPUs (Intel Xeon).", "a repeat of a neutral's Hartree–Fock orbitals, in PySCF (6 atoms): 31 s on 16 vCPUs (AMD EPYC).", "ωB97X-D3(BJ) single points of a neutral and its cation, with the neutral's Hartree–Fock orbitals and G0W0 levels, in PySCF (6 atoms): 214 s on 8 vCPUs (Intel Xeon)."]}